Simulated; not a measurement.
{"formula": "MnFe5Ge3", "space_group": "P-31m", "property": "electric field gradients and quadrupole couplings", "method": {"name": "r²SCAN", "program": "dft", "known_error": "In our tests on 74 crystals, none a known magnet or with a U, 83 quadrupole couplings lay typically 10% from the measured ones, but small ones can be far off, and in four salts with nearly degenerate d orbitals Fe's Mössbauer splittings were mostly 1.6 to 3 times too large."}, "notes": ["The gradients are for atoms at rest. Vzz is the tensor's principal value of largest size. A coupling is the size of eQVzz/h, for the isotope's tabulated quadrupole moment Q (Stone, IAEA, INDC(NDS)-0833, 2021). A site's number counts its element's sites in the structure's order.", "The gradients are those of the magnetic state, whose order, uneven filling of the orbitals or slight distortion can give a site a gradient or an asymmetry that the structure's symmetry forbids. Where it makes a site's atoms differ, the largest is given. An NQR line leaves out the hyperfine field of that order, which would split it.", "The remaining notes are on the crystal's structure and ground state.", "r²SCAN puts the magnetic metals Cr, Fe and Co too low in energy beside many of their compounds, so one that has been made can seem unstable, most of all where that element is among its competing phases.", "r²SCAN can give a metal moments that are too large, or that the real one lacks, and can choose the wrong order."], "caution": "Some of these results are doubtful; see the notes after them.", "values": {"sites": {"Mn1": {"Vzz_1e21_V_per_m2": 1.0, "asymmetry": 0.0, "Vzz_axis": "along c (towards a neighbouring Mn)", "isotope": "55Mn", "quadrupole_coupling_size_MHz": 7.94, "highest_NQR_line_MHz": 2.38}, "Mn2": {"Vzz_1e21_V_per_m2": -1.75, "asymmetry": 0.0, "Vzz_axis": "along c (towards a neighbouring Mn)", "isotope": "55Mn", "quadrupole_coupling_size_MHz": 14.0, "highest_NQR_line_MHz": 4.19}, "Fe1": {"Vzz_1e21_V_per_m2": -2.12, "asymmetry": 0.0}, "Fe2": {"Vzz_1e21_V_per_m2": -3.94, "asymmetry": 0.0}, "Fe3": {"Vzz_1e21_V_per_m2": 4.98, "asymmetry": 0.16}, "Ge": {"Vzz_1e21_V_per_m2": 4.59, "asymmetry": 0.69, "isotope": "73Ge", "quadrupole_coupling_size_MHz": 21.7, "highest_NQR_line_MHz": 3.48}}}, "structure": {"cell": {"a": 7.124, "c": 5.147}, "sites": [["Mn", "1a", 0, 0, 0], ["Mn", "1b", 0, 0, 0.5], ["Fe", "2c", "1/3", "2/3", 0], ["Fe", "2d", "1/3", "2/3", 0.5], ["Fe", "6k", 0.3371, 0, 0.1997], ["Ge", "6k", 0.3334, 0, 0.7191]], "relaxed_in": "r²SCAN", "starting_structure": "a calculated one from the Alexandria database"}, "ground_state": {"method": "r²SCAN", "program": "dft", "energy_above_hull_meV_per_atom": 106, "magnetic_order": "ferrimagnetic", "kind_of_order_is_decided_in_this_method": false}, "notes_on_the_results": {"notes": ["By Löwdin's projections, Mn1's d orbitals hold 5.81 electrons, and dxy + dx²−y² − (dxz + dyz)/2 − dz² is +0.02, with z along the axis of Vzz; Mn2's d orbitals hold 5.70 electrons, and dxy + dx²−y² − (dxz + dyz)/2 − dz² is +0.06, with z along the axis of Vzz. These counts move charge from anions to cations, so they compare only between sites with like neighbours, and to about 0.03 electron. A positive imbalance makes Vzz more positive, but uneven p orbitals, which aren't counted, often outweigh it.", "At Fe1, Fe2, Fe3 and Ge, a coarser mesh of k-points may change the gradient by up to a quarter, or by 0.04 × 10²¹ V/m² where it is small.", "The remaining notes are on the crystal's structure and ground state.", "The magnetic order is undecided, since the runs disagree on how the lowest states rank."]}, "run_times": {"this_property": ["r²SCAN single point with electric field gradients, 2 runs (18 atoms, spin-polarised): 62 s (490 k-points) and 98 s (1,053 k-points) on 16 vCPUs (AMD EPYC).", "r²SCAN single point (18 atoms, 490 k-points, spin-polarised): 76 s on 16 vCPUs (AMD EPYC).", "Together these used 63 vCPU-minutes."]}}